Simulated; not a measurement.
{"formula": "Cd2Sn2As3P", "space_group": "C2", "property": "surface energy and band edges", "of": {"face": "(1 1 0)", "terminations": ["Cd, with As at 0.60 Å beneath it as cut", "As, with Sn at 0.68 Å, As at 1.34 Å and Sn at 2.02 Å beneath it as cut"]}, "method": {"name": "r²SCAN+rVV10 on a slab", "program": "dft"}, "notes": ["The cut breaks 7.4 Cd–As (2.64 to 2.65 Å) and 2.5 Sn–As (2.61 Å) bonds per nm², for the two new faces together.", "The slab's two sides differ, so its energy and stress are their means, and any pair of numbers is in the order of the terminations.", "The slab is bare and stoichiometric. A learned potential (PET-OMat) chose its cut.", "The values leave out spin–orbit coupling."], "caution": "Some of these results are doubtful; see the notes after them.", "values": {"mean_surface_energy_J_per_m2": null, "ionisation_energy_eV": null, "electron_affinity_eV": null}, "structure": {"cell": {"a": 13.291, "b": 6.078, "c": 6.041, "beta": 116.77}, "sites": [["Cd", "4c", 0.1203, 0, 0.8598], ["Sn", "4c", 0.1243, 0.4888, 0.3771], ["As", "2a", 0, 0.7384, 0], ["As", "4c", 0.2503, 0.7401, 0.7495], ["P", "2b", 0, 0.2547, 0.5]], "relaxed_in": "r²SCAN+rVV10", "starting_structure": "a calculated one from the Open Quantum Materials Database", "slab": {"atoms": 32, "thickness_A": 21.6, "surface_cell": {"a": 6.04, "b": 7.31, "gamma": 114.2}}}, "ground_state": {"method": "r²SCAN+rVV10", "program": "dft", "energy_above_hull_meV_per_atom": 2, "magnetic_order": "none"}, "notes_on_the_results": {"notes": ["As cut, the slab seems to have an electric field inside, from a polar cut or from charge that passes between its sides, and it wasn't relaxed. Another termination of this face needn't have one. Such a field tilts a slab's levels, and makes its energy depend on its thickness. So its figures are unreliable, and none is given as a value.", "The remaining notes are on the crystal's structure and ground state.", "In r²SCAN+rVV10, a gap as narrow as this crystal's is often half the real one, or less."], "on_the_method": {"known_error": "None applies, since it gives no value."}}, "run_times": {"this_property": ["The learned potential PET-OMat, first guess at the structure, which DFT may not use (8 atoms): 6 s on 4 vCPUs (Intel Xeon).", "The learned potential PET-OMat, screening and relaxations of candidate slabs, 3 runs (at most 128 atoms): from 65 s (1 face) to 6.7 min (15 faces) on 16 vCPUs (AMD EPYC), summing to 9.0 min.", "r²SCAN+rVV10 single point, 10 runs: from 33 s (8 atoms, 140 k-points) to 4.4 min (16 atoms, 480 k-points) on 4 vCPUs, summing to 18 min.", "r²SCAN+rVV10 single point, 17 runs: from 35 s (48 atoms, 6 k-points, cell with vacuum) to 4.6 min (64 atoms, 40 k-points, cell with vacuum) on 16 vCPUs (AMD EPYC), summing to 32 min.", "r²SCAN+rVV10 relaxation in a fixed cell, 7 runs (cell with vacuum): from 90 s (48 atoms, 8 k-points, 7 steps) to 5.5 min (64 atoms, 20 k-points, 6 steps) on 16 vCPUs (AMD EPYC), summing to 17 min.", "HSE06 single point (8 atoms, 75 k-points): 19 s on 16 vCPUs (AMD EPYC).", "HSE06 single point with band energies (8 atoms, 75 k-points, bands at 5 k-points): 31 s on 16 vCPUs (AMD EPYC).", "r²SCAN+rVV10 single point with band energies, 2 runs (8 atoms, bands at 1 k-point): 16 s (75 k-points) and 31 s (5×5×5 k-mesh) on 4 vCPUs.", "r²SCAN+rVV10 single point with band energies, 2 runs (64 atoms, 15 k-points, bands at 14 k-points, cell with vacuum): 2.1 to 3.4 min each on 16 vCPUs (AMD EPYC).", "HSE06 single point, 3 runs (48 atoms, 6 k-points, cell with vacuum): 39 to 95 min each on 32 vCPUs (AMD EPYC), summing to 2.9 h.", "Together these used 113 vCPU-hours.", "These runs were for 6 cuts of its faces together."]}}